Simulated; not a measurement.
{"formula": "PtZn", "space_group": "P4/mmm", "property": "phonon-limited electrical resistivity", "method": {"name": "Harmonic phonons and their coupling to the electrons by linear response in r²SCAN, without spin–orbit coupling, and then the Boltzmann equation, whose result our own script scales to the converged plasma energy", "program": "dft", "known_error": "In our tests it gave 0.35 to 1.6 times the measured resistivities of 37 compounds, and typically 0.85 times."}, "notes": ["The mesh of phonons stands for a supercell 12 Å wide. The electrons' smearing of 0.4 eV, with which the phonons were calculated, can hide a weak charge-density wave. For the sums over the Fermi surface, the phonons and their coupling were interpolated onto a much denser mesh.", "The resistivity that is given without an axis is the inverse of the conductivity's mean over directions, the mean free path is a mean too, and the plasma energy a root mean square.", "Spin–orbit coupling is left out, which may matter with Pt.", "In our tests on 20 superconductors, λ in r²SCAN was typically 1.5 times the value inferred from experiment."], "caution": "Some of these results are doubtful; see the notes after them.", "values": {"resistivity_300K_microohm_cm": 3.1, "resistivity_by_axis_300K_microohm_cm": {"a": 3.7, "c": 2.5}, "resistivity_rise_300K_percent_per_K": 0.35, "resistivity_77K_microohm_cm": 0.6, "resistivity_of_8nm_wire_along_best_of_three_axes_300K_microohm_cm": 12, "current_weighted_mean_free_path_300K_nm": 37, "drude_lifetime_300K_fs": 27, "electronic_thermal_conductivity_by_wiedemann_franz_300K_W_per_m_K": 230, "plasma_energy_eV": 7.6, "plasma_energy_by_axis_eV": {"a": 6.8, "c": 9.0}, "root_mean_square_fermi_speed_1e6_m_per_s": 1.23, "states_of_both_spins_at_fermi_level_per_eV_per_atom": 0.21, "electron_phonon_coupling_lambda": 0.16, "transport_electron_phonon_coupling": 0.16, "phonon_energy_below_which_half_of_the_transport_coupling_lies_meV": 12, "phonon_energy_below_which_half_of_the_resistivity_at_77K_lies_meV": 11}, "structure": {"cell": {"a": 2.855, "c": 3.471}, "sites": [["Pt", "1a", 0, 0, 0], ["Zn", "1d", 0.5, 0.5, 0.5]], "relaxed_in": "r²SCAN", "starting_structure": "a measured one from the Crystallography Open Database"}, "ground_state": {"method": "r²SCAN", "program": "dft", "energy_above_hull_meV_per_atom": 0, "magnetic_order": "none"}, "notes_on_the_results": {"notes": ["In μΩ cm, the resistivity is 1207 times the transport coupling, λ_tr, over the square of the plasma energy in eV, times 0.98 for how fully 300 K excites the phonons, and times 0.95 for the rest: the current favours the states that scatter least, and the bands change within kT of the Fermi level. The rise with temperature and the value at 77 K are by Ziman's formula, which at 77 K lay 10 to 80% above the full Boltzmann equation in our tests.", "The wire is a square one along c, the best of three directions at right angles, whose walls scatter every electron diffusely. Wires in other directions may differ: in our two tests on cubic metals, they gave up to 7% more in NiAl, and about twice as much in ReO₃.", "The mean free path isn't scaled to the converged plasma energy, and its convergence with the mesh for the Fermi surface wasn't checked. With an eighth of the points on the mesh for the Fermi surface, the resistivity comes out within 1%, and the wire's differs by 1%. The full mesh's density of states is within 3% of the converged one. The phonons' own mesh wasn't refined. At q = (0, 0, 0.5), q = (0.5, 0, 0), q = (0.5, 0, 0.5) and q = (0.5, 0.5, 0) in the reciprocal axes of the cell that is given, where a distortion would double the primitive cell, the phonons are merely interpolated, so an instability there could be missed.", "The remaining notes are on the crystal's structure and ground state.", "Learned potentials relaxed some other structures of this formula and put them higher, and DFT didn't calculate them, so one may still be lower."]}, "run_times": {"this_property": ["r²SCAN single point (2 atoms, 288 k-points): 4 s on 4 vCPUs (AMD EPYC).", "r²SCAN relaxation, 2 runs (2 atoms): 9 s (3,136 k-points, 4 steps) and 18 s (7,436 k-points, 5 steps) on 4 vCPUs (AMD EPYC).", "r²SCAN DFPT electron–phonon coupling with its ground state, Boltzmann resistivity and Eliashberg equations (2 atoms, 1,458 k-points, 54-point q-mesh, 27,648-point fine k- and q-mesh): 12 min on 16 vCPUs (AMD EPYC).", "Together these used 3.3 vCPU-hours."]}}